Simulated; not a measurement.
{"formula": "PrGaTeO6", "space_group": "P-31c", "property": "band gap", "method": {"name": "HSE06, without phonons or spin–orbit coupling, but for the values that name the coupling", "program": "our DFT code", "known_error": "In our tests on crystals other than halides to which it gave 4 to 6 eV, HSE06 missed 14 measured band gaps by 0.4 eV on average, nearly always too narrow, and 28 edges of absorption by as much, either way."}, "notes": ["HSE06's band edges were sought on its k-mesh, at points where the ground state's bands lie at or near their edges, and where its own levels pointed to a narrower gap. So a place that symmetry doesn't fix is usually taken from those bands, and is only rough.", "Real 4f levels can lie within the gap, and absorb light below it.", "Coordinates of k are in the reciprocal axes of the conventional cell.", "The remaining notes are on the crystal's structure and ground state.", "Pr is calculated as trivalent, with its 4f electrons held in the core, so their moment and levels are left out. Its PAW file is pslibrary's, regenerated with an added f projector that was set by agreement with VASP.", "Pr's filled 4f level can really lie above the anions' bands, and narrow the gap greatly. Pr₂O₃'s measured optical gap is 3.9 eV (quoted by Boust et al., arXiv:2110.00400), while in our test HSE06 gave 5.3 with Pr's 4f shell frozen.", "The ground state's values with spin–orbit coupling are our DFT code's without it, plus the changes that VASP finds in r²SCAN, since our DFT code can't add it with our PAW files that hold 4f electrons in the core."], "caution": "Some of these results are doubtful; see the notes after them.", "structure": {"cell": {"a": 5.148, "c": 10.348}, "sites": [["Pr", "2b", 0, 0, 0], ["Ga", "2c", "1/3", "2/3", 0.25], ["Te", "2d", "2/3", "1/3", 0.25], ["O", "12i", 0.0084, 0.3762, 0.645]], "relaxed_in": "r²SCAN", "starting_structure": "a calculated one from the Alexandria database"}, "values": {"band_gap_eV": 5.24, "gap_type": "indirect", "valence_top_at": "near k = (0.16, 0.16, 0.25)", "conduction_bottom_at": "Γ", "least_direct_gap_eV": 5.28, "least_direct_gap_at": "Γ", "band_gap_with_spin_orbit_eV": 5.24, "least_direct_gap_with_spin_orbit_eV": 5.26}, "ground_state": {"method": "r²SCAN", "program": "our DFT code", "energy_above_hull_meV_per_atom": 0, "band_gap_eV": 4.12, "band_gap_with_spin_orbit_eV": 4.12, "magnetic_order_without_4f_moments": "none"}, "notes_on_the_results": {"notes": ["Spin–orbit coupling doesn't change the gap in VASP's r²SCAN on this structure, and so is taken not to change HSE06's. That is only an estimate. The least direct gap with it is estimated in the same way. The coupling can't be added in our DFT code, since our PAW files with 4f electrons in the core are only scalar-relativistic."]}, "run_times": {"this_property": ["Our DFT code, HSE06 single point with band energies (18 atoms, 32 k-points, bands at 1 k-point): 61 s on 16 vCPUs (Intel Xeon)."]}}